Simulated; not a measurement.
{"formula": "MnF3", "space_group": "Pbam", "property": "relaxed structure and formation energy", "method": {"name": "r²SCAN+U (U = 1.7 eV on Mn)", "program": "dft", "known_error": "On oxides and halides with a U in our tests, it missed measured formation enthalpies by 0.03 eV per atom and volumes by 1% on average. Its competing phases and elements may have used one too. Put on one zero, their energies agreed within 0.13 meV per atom in nine of ten, but about one magnetic run in fifty ended in another state."}, "notes": ["A learned potential took the relaxation's first steps, and DFT finished it. No distortion of lower symmetry was looked for, except any that an order of spins or orbitals brings, so the crystal may be unstable against one.", "The hull is built from a list of measured and predicted phases of these elements, in the same method. Most of those were relaxed by a learned potential and then loosely by DFT, which in a few left the potential's cell as it was.", "The energies of the metals with a U, and of O₂, F₂ and Cl₂, each have a shift that is fitted to measured formation enthalpies.", "In our tests on fluorides of Cr and Co, the method favoured the metal's higher valence by about 0.2 eV per metal atom, which bears on the energy above the hull.", "A label such as F1 counts that element's sites, in the structure's order.", "The formation energy is relative to Mn's fitted energy and F₂'s fitted energy.", "In our tests on five chlorides and bromides, the gap in r²SCAN with a U was up to 1.5 eV too narrow. We have tested no fluoride, whose gap may be several eV too narrow.", "r²SCAN+U can choose the wrong magnetic order, or give one to a crystal that really has none."], "caution": "Some of these results are doubtful; see the notes after them.", "structure": {"cell": {"a": 5.32, "b": 5.488, "c": 3.824}, "sites": [["Mn", "2a", 0, 0, 0], ["F", "2b", 0, 0, 0.5], ["F", "4g", 0.2172, 0.311, 0]], "relaxed_in": "r²SCAN+U (U = 1.7 eV on Mn)", "before_relaxation": {"source": "a calculated one from the Materials Project", "space_group": "Pbam", "cell": {"a": 5.403, "b": 5.595, "c": 3.871}, "sites": [["Mn", "2a", 0, 0, 0], ["F", "2b", 0, 0, 0.5], ["F", "4g", 0.2192, 0.3101, 0]]}}, "values": {"formation_energy_eV_per_atom": -2.761, "energy_above_hull_meV_per_atom": 13, "band_gap_eV": 0.1, "gap_is_direct": false, "least_direct_gap_eV": 1.7, "density_g_per_cm3": 3.33, "volume_Å3_per_atom": 13.96, "magnetic_order": "ferromagnetic", "kind_of_order_is_decided_in_this_method": true, "net_moment_μB_per_formula_unit": 4.0, "dimensions_of_bonding": 3, "is_polar": false, "nearest_neighbours_Å": {"Mn–F": 1.83}, "neighbours": {"Mn": "6 F (2 at 1.83, 2 at 1.91 and 2 at 2.06 Å) [MnF₆ octahedron, uneven bonds]", "F1": "2 Mn at 1.91 Å (180° apart)", "F2": "2 Mn at 1.83 and 2.06 Å (159° apart)"}, "shortest_distances_of_other_pairs_Å": {"Mn–Mn": 3.82}, "lowest_mixture_of_other_formulas": [{"formula": "Mn2F7", "space_group": "P2_1", "share_of_atoms": 0.562, "formation_energy_eV_per_atom": -2.565, "structure_is_from": "the Materials Project"}, {"formula": "Mn2F5", "space_group": "P-1", "share_of_atoms": 0.438, "formation_energy_eV_per_atom": -2.855, "structure_is_from": "our own calculations"}], "energy_above_that_mixture_meV_per_atom": -69}, "measured": ["Measured on MnF3 (triclinic, distorted rhombohedral, P-1): density 3.66 g/cm³ (powder, X-ray diffraction).", "Measured on MnF3 (C2/c): formation enthalpy -1071.1 kJ/mol (298 K).", "Measured on MnF3 (C2/c): formation enthalpy -1071.1 kJ/mol, or -2.7753 eV/atom (298 K).", "Measured on MnF3 (C2/c): volume 12.55 Å³/atom (diffraction)."], "notes_on_the_results": {"notes": ["Through its 6 F, Mn shares corners with 6 Mn (Mn–F–Mn 159 to 180°).", "The crystal lies 13 meV per atom above another structure of this formula, a measured one (COD 2310706) in space group C2/c. That structure has a formation energy of −2.774 eV per atom and 12.6 Å³ per atom, and is listed with 8 atoms in its primitive cell. On its own mesh of k-points, that structure's gap is 0.8 eV in r²SCAN+U (a full calculation may find another magnetic order, and a gap that differs by about 1 eV).", "The gap depends on the magnetic order: on the k-points of the final runs in r²SCAN+U, an order with opposed spins at +10.6 meV per Mn has a gap about 1.4 eV wider than the given order's.", "Occupations of the d shells' natural orbitals, out of 1 for each spin, with U = 1.7 eV on Mn: Mn, majority 0.99 × 3, 0.95, 0.39 and minority 0.19, 0.11, 0.08, 0.07, 0.05.", "The electrons with a U may settle in several states, and this is the lowest that a search found in this cell.", "The band gap is indirect, from a point near k = (0.26, 0.02, 0.5) to Γ. Both edges of the gap belong to the majority spin. The least direct gap within one spin lies at a point near k = (0.21, 0.12, 0.15). Here k is in the reciprocal axes of the conventional cell."]}, "run_times": {"relaxation_and_ground_state": ["The learned potential PET-OMat, first guess at the structure, which DFT may not use (8 atoms): 12 s on 4 vCPUs (AMD EPYC).", "r²SCAN+U single point, 17 runs (spin-polarised): from 7 s (8 atoms, 72 k-points) to 25 s (16 atoms, 90 k-points, light settings) on 4 vCPUs (AMD EPYC), summing to 4.1 min.", "r²SCAN+U single point, 3 runs (spin-polarised, light settings): from 9 s (16 atoms, 105 k-points) to 14 s (32 atoms, 50 k-points) on 16 vCPUs (AMD EPYC), summing to 32 s.", "r²SCAN+U search for the lowest filling of the orbitals, 2 runs (8 atoms, 36 k-points, spin-polarised, light settings): 4 to 7 s each on 4 vCPUs (AMD EPYC).", "r²SCAN+U relaxation, 7 runs (spin-polarised): from 11 s (16 atoms, 180 k-points, 2 steps) to 30 s (32 atoms, 100 k-points, 6 steps) on 16 vCPUs (AMD EPYC), summing to 2.0 min.", "r²SCAN+U single point with band energies (8 atoms, 400 k-points, bands at 207 k-points, spin-polarised): 9 s on 16 vCPUs (AMD EPYC).", "r²SCAN+U single point with band energies, 2 runs (8 atoms, 400 k-points, spin-polarised): 17 s (bands at 25 k-points) and 24 s (bands at 43 k-points) on 4 vCPUs (AMD EPYC).", "Together these used 65 vCPU-minutes."]}}